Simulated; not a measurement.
{"formula": "FeAsP", "space_group": "Pmn2_1", "property": "piezoelectric response", "method": {"name": "r²SCAN, from the Berry phases and stresses of strained cells, the Born charges and the vibrations at Γ, at 0 K", "program": "dft", "known_error": "In our tests of r²SCAN on three crystals like wurtzite, d₃₃ was 2 to 20% from the measured one, and a soft crystal's coefficients, or those whose electrons' and atoms' parts largely cancel, can be much further off."}, "notes": ["The coefficients are the independent ones of one domain, in Voigt's notation, with x along a and y in the plane of a and b. e is for a held strain, and d for a free crystal. Both change sign in the inverted crystal.", "The remaining notes are on the crystal's structure and ground state.", "r²SCAN puts the magnetic metals Cr, Fe and Co too low in energy beside many of their compounds, so one that has been made can seem unstable, most of all where that element is among its competing phases."], "values": {"largest_longitudinal_e_C_per_m2": 0.22, "largest_longitudinal_d_pC_per_N": 1.0, "largest_shear_d_pC_per_N": 1.9, "size_of_hydrostatic_d_pC_per_N": 0.7, "largest_longitudinal_g_mV_m_per_N": 3.0, "largest_thickness_coupling_k2_percent": 0.1, "largest_shear_thickness_coupling_k2_percent": 0.1, "largest_clamped_film_e31f_C_per_m2": 0.2, "largest_harvesting_figure_GPa": 0.11, "e_C_per_m2": {"e15": -0.19, "e24": -0.02, "e31": -0.16, "e32": -0.11, "e33": -0.04}, "d_pC_per_N": {"d15": -1.9, "d24": -0.1, "d31": -0.5, "d32": -0.1, "d33": 0.0}, "elastic_constants_GPa": {"C11": 292, "C12": 110, "C13": 31.2, "C22": 381, "C23": 75.2, "C33": 423, "C44": 184, "C55": 99.3, "C66": 177}}, "structure": {"cell": {"a": 2.797, "b": 5.095, "c": 5.797}, "sites": [["Fe", "2a", 0, 0.2327, 0], ["As", "2a", 0, 0.4207, 0.3725], ["P", "2a", 0, 0.0697, 0.6404]], "relaxed_in": "r²SCAN", "starting_structure": "a calculated one from the Alexandria database"}, "ground_state": {"method": "r²SCAN", "program": "dft", "energy_above_hull_meV_per_atom": 31, "magnetic_order": "none"}, "notes_on_the_results": {"notes": ["The longitudinal e is largest in size along (x, y, z) = (0.80, 0.00, 0.60), at −0.22 C/m². Of that, −0.08 comes from the electrons with the atoms held, and −0.14 from the atoms' shifts, to which the vibration at 304 cm⁻¹ (57% P and 42% Fe, by kinetic energy) gives −0.23.", "A plate's most nearly longitudinal thickness vibration has a coupling k² of up to 0.1%, with the plate's normal along (x, y, z) = (0.82, 0.00, 0.58). Along it, the static permittivity with the cell held is 36.6, and the stiffness against stretching is 279 GPa. A shear thickness vibration's k² is up to 0.1%, with the normal along a. Its motion is along (x, y, z) = (0.00, 0.00, 1.00), with an e of 0.19 C/m² in size and a stiffness at zero field of 99.3 GPa. The static permittivity along that normal is 39.9.", "In a film that its substrate holds in the plane, the transverse coefficient e₃₁,f, which is the charge on its faces for a stretch in the plane, is up to 0.20 C/m² in size, with the film's normal along (x, y, z) = (0.91, 0.00, 0.42). With that normal, e₃₁,f is +0.20 C/m² for a stretch along (x, y, z) = (−0.42, 0.00, 0.91), against +0.02 for one across that. Of the +0.20, +0.08 comes from the electrons with the atoms held, and +0.12 from the atoms' shifts, to which the vibration at 304 cm⁻¹ (57% P and 42% Fe, by kinetic energy) gives +0.33. The harvesting figure e₃₁,f²/ε is up to 0.11 GPa, with the normal along (x, y, z) = (0.90, 0.00, 0.43), where the film's relative permittivity is 38.0.", "In size, the largest longitudinal d is 1.0 pC/N, along (x, y, z) = (0.81, 0.00, 0.58). The largest voltage coefficient g of a plate with electrodes on its faces, which is d over the free crystal's permittivity, both along its normal, is 3.0 mV m/N, along (x, y, z) = (0.79, 0.00, 0.62). The largest shear coefficient of any cut is 1.9 pC/N in size, with the field along a, and the shear in a plane that contains the field. The hydrostatic coefficient, which is the polarisation that an equal pressure on all sides gives, is 0.7 pC/N in size. For a field along the polar axis, in whichever sense gives the larger result, the least of the three principal strain coefficients is 0.0 pC/N. That is no further from zero than its error of 0.8 pC/N, so its sign isn't settled.", "The remaining notes are on the crystal's structure and ground state.", "At its size, the gap in r²SCAN is typically 20 to 40% too narrow, by our tests, and can be under half the real one."]}, "run_times": {"this_property": ["r²SCAN DFPT Γ-point phonons, permittivity and Born charges with their ground state (6 atoms, 480 k-points, further k-points of its own for the field's response): 65 s on 16 vCPUs (Intel Xeon).", "r²SCAN single point with Berry-phase polarisation, 7 runs (6 atoms, 1,152 k-points): 43 to 89 s each on 4 vCPUs (Intel Xeon), summing to 7.7 min.", "Together these used 48 vCPU-minutes."]}}